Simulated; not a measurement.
{"formula": "K3BAs2", "space_group": "C2/c", "property": "point defect", "of": {"defect": "interstitial K"}, "method": {"name": "r²SCAN+rVV10 supercell at one k-point, searched from several starting structures in PBEsol, corrected for its size, and set against HSE06's band edges", "program": "VASP 6.6.1, with our DFT code for the band edges and the permittivity, and pydefect 0.10.1 for the correction"}, "notes": ["Charges from +1 to −1 were calculated, in a supercell of 48 atoms whose images lie 10.5 Å apart. There, at one mean-value k-point, away from Γ, VASP relaxed seven defect structures with PBEsol, and then, with r²SCAN+rVV10, the best at each charge that the defect held. A relaxation stops, often at its first step in the second functional, once it is predicted to gain under 4 meV more in the first or 8 meV in the second, and that gain is counted. One that runs out of steps may have up to 50 meV left. The size correction (after Kumagai and Oba) uses a static permittivity of 6.6 to 11.4 by axis.", "Only its likeliest places were calculated, so a lower one may have been missed. Only the nearest neighbours are listed, so longer bonds may be left out.", "The remaining notes are on the crystal's structure and ground state.", "The gap in r²SCAN+rVV10 is typically 20 to 30% too narrow, by our tests."], "structure": {"cell": {"a": 9.483, "b": 8.987, "c": 9.194, "beta": 111.88}, "sites": [["K", "4e", 0, 0.1475, 0.25], ["K", "8f", 0.2025, 0.4467, 0.982], ["B", "4e", 0, 0.7838, 0.25], ["As", "8f", 0.1324, 0.2214, 0.6424]], "relaxed_in": "r²SCAN+rVV10", "starting_structure": "a calculated one from the Materials Project"}, "values": {"host_band_gap_eV": 2.1, "stable_charges": [1, 0], "transition_levels": [{"charges": "+1/0", "above_valence_band_eV": 1.97, "below_conduction_band_eV": 0.14, "kind": "shallow donor"}], "formation_energy_with_fermi_level_at_valence_band_top_eV": {"+1": -0.26, "0": 1.71}, "formation_energy_with_fermi_level_in_mid_gap_eV": 0.79, "growth_for_these_energies": {"favours_the_defect": "most", "chemical_potentials_from_elements_at_0_K_eV": {"K": -0.28}, "in_equilibrium_with": ["solid B₆As from the Materials Project", "solid K₃As from the Materials Project"]}, "opposite_growth": {"chemical_potentials_from_elements_at_0_K_eV": {"K": -0.44}, "in_equilibrium_with": ["solid B₆As from the Materials Project", "solid K₅As₄ from the Materials Project"], "adds_to_formation_energy_eV": 0.16}}, "ground_state": {"method": "r²SCAN+rVV10", "program": "our DFT code", "energy_above_hull_meV_per_atom": 0, "magnetic_order": "none"}, "notes_on_the_results": {"notes": ["Aligned by the mean electrostatic potential, HSE06's valence-band top lies 0.16 eV below r²SCAN+rVV10's, and its conduction-band bottom 0.14 eV above r²SCAN+rVV10's, whose gap is 1.81 eV with the supercell's settings. Unless it is said below, a deep level stays put while those edges move, so its depth changes by that edge's shift.", "The level (+1/0) is shallow: no deeper state of its electron was found by a search that began in PBEsol, and a hydrogen-like model with a calculated band mass of 0.64 free-electron masses binds it by roughly 0.14 eV.", "At a charge of +1, it has 4 K at 3.06 to 3.62 Å, 1 B at 3.15 Å and 4 As at 3.33 to 3.53 Å.", "From its element at 0 K, whatever else that would form, it costs 0.28 eV less.", "With the Fermi level less than 0.26 eV above the valence-band top its energy is below zero, so it would form until it had pushed the Fermi level back."], "on_the_method": {"known_error": "This sort of defect wasn't checked systematically, but donors' levels deeper than 0.1 eV were 0.4 eV from measured ones on average, and anion vacancies' 0.6 eV; formation energies were 0.5 eV off for Schottky and Frenkel pairs, nearly all in halides, and a like calculation of neutral oxygen vacancies was 0.8 eV off."}}, "run_times": {"this_property": ["Our DFT code, r²SCAN single point, 2 runs (12 atoms): 8 s (32 k-points) and 21 s (128 k-points) on 4 vCPUs (AMD EPYC).", "Our DFT code, r²SCAN single point with band energies (12 atoms, 32 k-points, bands at 72 k-points): 10 s on 16 vCPUs (AMD EPYC).", "Our DFT code, r²SCAN single point with band energies, 2 runs (12 atoms, 32 k-points): 11 s (bands at 15 k-points) and 15 s (bands at 21 k-points) on 4 vCPUs (AMD EPYC).", "Our DFT code, HSE06 single point with band energies (12 atoms, 45 k-points, bands at 4 k-points): 2.8 min on 16 vCPUs (AMD EPYC).", "Our DFT code, r²SCAN single point with band energies (12 atoms, 75 k-points, bands at 4 k-points): 11 s on 4 vCPUs (AMD EPYC).", "Our DFT code, r²SCAN DFPT Γ-point phonons, permittivity and Born charges with their ground state (12 atoms, 45 k-points, further k-points of its own for the field's response): 36 s on 16 vCPUs (AMD EPYC).", "pydefect, finite-size charge corrections, 7 runs: 2 to 3 s each on 4 vCPUs (AMD EPYC), summing to 15 s.", "Its runs, timed or not, include those on the perfect crystal, and any on an element, but not those behind its hull of competing phases."]}}